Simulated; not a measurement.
{"formula": "RbVF4·2H2O", "space_group": "C2/c", "property": "infrared spectrum", "method": {"name": "r²SCAN+U (U = 1 eV on V), from the harmonic vibrations at Γ and the Born charges, with those charges from Berry phases, and with the electronic permittivity in HSE06", "program": "dft", "known_error": "In our tests of r²SCAN on 200 measured infrared and Raman lines of 41 crystals, half of the frequencies were within 1.6% and nine in ten within 7%, soft ones worst, but no intensity was compared with a measurement; none of those tests was on a magnet."}, "notes": ["In our tests HSE06's electronic permittivity was 5% below the measured one in MnO, and 7 to 25% below PBEsol+U's in four oxides.", "By symmetry, the optical modes are 16Ag + 17Bg, seen in Raman spectra alone; and 18Au + 18Bu, seen in infrared spectra alone.", "Only a few kinds of bond are examined in naming a mode's motion, so it may also stretch others.", "The lines are at their harmonic, transverse frequencies. Stability away from Γ wasn't calculated. Intensities are areas, averaged over directions and for a mole of the formula as it's written. A relative one has the largest as 100, and is null where symmetry forbids the line. Brackets give the direction of the field that is absorbed. Only the main shares of the kinetic energy are given.", "Harmonic stretches of bonds to H lie several per cent above the real ones.", "The remaining notes are on the crystal's structure and ground state.", "In our tests on five chlorides and bromides, the gap in r²SCAN with a U was up to 1.5 eV too narrow. We have tested no fluoride, whose gap may be several eV too narrow.", "r²SCAN+U can choose the wrong magnetic order, or give one to a crystal that really has none."], "caution": "Some of these results are doubtful; see the notes after them.", "values": {"infrared_active_lines": 36, "strongest_line_cm-1": 3234, "its_intensity_km_per_mol": 3620, "total_intensity_km_per_mol": 10636, "highest_polar_longitudinal_frequency_cm-1": 3350, "lines": [{"frequency_cm-1": 35, "symmetry": "Bg", "relative_intensity": null, "raman_active": true, "kinetic_energy": "Rb 62%, F 31%"}, {"frequency_cm-1": 55, "symmetry": "Bu (⊥ b)", "relative_intensity": 0, "raman_active": false, "kinetic_energy": "Rb 57%, F 20%"}, {"frequency_cm-1": 64, "symmetry": "Bg", "relative_intensity": null, "raman_active": true, "kinetic_energy": "Rb 88%"}, {"frequency_cm-1": 69, "symmetry": "Ag", "relative_intensity": null, "raman_active": true, "kinetic_energy": "Rb 52%, F 28%, O 18%"}, {"frequency_cm-1": 77, "symmetry": "Bu (⊥ b)", "relative_intensity": 0, "raman_active": false, "kinetic_energy": "F 41%, Rb 28%, V 22%"}, {"frequency_cm-1": 89, "symmetry": "Ag", "relative_intensity": null, "raman_active": true, "kinetic_energy": "F 52%, Rb 35%"}, {"frequency_cm-1": 97, "symmetry": "Au (∥ b)", "relative_intensity": 0, "raman_active": false, "kinetic_energy": "Rb 53%, F 27%"}, {"frequency_cm-1": 99, "symmetry": "Bu (⊥ b)", "relative_intensity": 0, "raman_active": false, "kinetic_energy": "Rb 45%, F 31%, V 17%"}, {"frequency_cm-1": 104, "symmetry": "Bg", "relative_intensity": null, "raman_active": true, "kinetic_energy": "F 60%, Rb 33%"}, {"frequency_cm-1": 115, "symmetry": "Ag", "relative_intensity": null, "raman_active": true, "kinetic_energy": "F 66%, O 22%"}, {"frequency_cm-1": 121, "symmetry": "Bg", "relative_intensity": null, "raman_active": true, "kinetic_energy": "F 54%, O 29%"}, {"frequency_cm-1": 125, "symmetry": "Au (∥ b)", "relative_intensity": 0, "raman_active": false, "kinetic_energy": "F 60%, V 31%"}, {"frequency_cm-1": 136, "symmetry": "Ag", "relative_intensity": null, "raman_active": true, "kinetic_energy": "F 85%"}, {"frequency_cm-1": 139, "symmetry": "Au (∥ b)", "relative_intensity": 0, "raman_active": false, "kinetic_energy": "F 50%, V 34%"}, {"frequency_cm-1": 169, "symmetry": "Au (∥ b)", "relative_intensity": 0, "raman_active": false, "kinetic_energy": "F 78%, O 18%"}, {"frequency_cm-1": 175, "symmetry": "Bu (⊥ b)", "relative_intensity": 0, "raman_active": false, "kinetic_energy": "O 47%, F 46%"}, {"frequency_cm-1": 189, "symmetry": "Au (∥ b)", "relative_intensity": 0, "raman_active": false, "kinetic_energy": "F 44%, O 40%"}, {"frequency_cm-1": 190, "symmetry": "Bg", "relative_intensity": null, "raman_active": true, "kinetic_energy": "F 93%"}, {"frequency_cm-1": 193, "symmetry": "Bu (⊥ b)", "relative_intensity": 0, "raman_active": false, "kinetic_energy": "F 89%"}, {"frequency_cm-1": 212, "symmetry": "Bg", "relative_intensity": null, "raman_active": true, "kinetic_energy": "O 52%, F 42%", "motion": "shifts H₂O groups"}, {"frequency_cm-1": 225, "symmetry": "Ag", "relative_intensity": null, "raman_active": true, "kinetic_energy": "F 52%, O 42%"}, {"frequency_cm-1": 226, "symmetry": "Bu (⊥ b)", "relative_intensity": 3, "raman_active": false, "kinetic_energy": "F 69%, V 15%"}, {"frequency_cm-1": 239, "symmetry": "Bu (⊥ b)", "relative_intensity": 1, "raman_active": false, "kinetic_energy": "F 54%, O 22%, V 21%"}, {"frequency_cm-1": 241, "symmetry": "Au (∥ b)", "relative_intensity": 0, "raman_active": false, "kinetic_energy": "F 49%, O 26%, V 23%"}, {"frequency_cm-1": 255, "symmetry": "Au (∥ b)", "relative_intensity": 0, "raman_active": false, "kinetic_energy": "F 52%, O 28%, V 16%"}, {"frequency_cm-1": 274, "symmetry": "Bg", "relative_intensity": null, "raman_active": true, "kinetic_energy": "F 69%, O 29%"}, {"frequency_cm-1": 275, "symmetry": "Au (∥ b)", "relative_intensity": 0, "raman_active": false, "kinetic_energy": "F 60%, O 24%"}, {"frequency_cm-1": 283, "symmetry": "Ag", "relative_intensity": null, "raman_active": true, "kinetic_energy": "F 74%, O 25%"}, {"frequency_cm-1": 299, "symmetry": "Bg", "relative_intensity": null, "raman_active": true, "kinetic_energy": "O 60%, F 31%", "motion": "shifts H₂O groups"}, {"frequency_cm-1": 314, "symmetry": "Bu (⊥ b)", "relative_intensity": 5, "raman_active": false, "kinetic_energy": "O 40%, F 35%, V 21%"}, {"frequency_cm-1": 317, "symmetry": "Ag", "relative_intensity": null, "raman_active": true, "kinetic_energy": "O 59%, F 31%", "motion": "shifts H₂O groups"}, {"frequency_cm-1": 325, "symmetry": "Bu (⊥ b)", "relative_intensity": 6, "raman_active": false, "kinetic_energy": "F 44%, O 35%"}, {"frequency_cm-1": 326, "symmetry": "Au (∥ b)", "relative_intensity": 1, "raman_active": false, "kinetic_energy": "O 55%, F 30%", "motion": "shifts H₂O groups"}, {"frequency_cm-1": 408, "symmetry": "Ag", "relative_intensity": null, "raman_active": true, "kinetic_energy": "F 53%, O 43%"}, {"frequency_cm-1": 418, "symmetry": "Bg", "relative_intensity": null, "raman_active": true, "kinetic_energy": "F 87%", "motion": "stretches V–F"}, {"frequency_cm-1": 422, "symmetry": "Ag", "relative_intensity": null, "raman_active": true, "kinetic_energy": "F 73%, O 24%", "motion": "stretches V–F"}, {"frequency_cm-1": 429, "symmetry": "Bg", "relative_intensity": null, "raman_active": true, "kinetic_energy": "O 71%, F 21%", "motion": "shifts H₂O groups"}, {"frequency_cm-1": 468, "symmetry": "Bu (⊥ b)", "relative_intensity": 4, "raman_active": false, "kinetic_energy": "O 47%, V 39%"}, {"frequency_cm-1": 479, "symmetry": "Au (∥ b)", "relative_intensity": 10, "raman_active": false, "kinetic_energy": "V 45%, F 30%, O 22%", "motion": "stretches V–F"}, {"frequency_cm-1": 489, "symmetry": "Bu (⊥ b)", "relative_intensity": 13, "raman_active": false, "kinetic_energy": "F 51%, V 46%", "motion": "stretches V–F"}, {"frequency_cm-1": 498, "symmetry": "Au (∥ b)", "relative_intensity": 0, "raman_active": false, "kinetic_energy": "F 51%, V 46%", "motion": "stretches V–F"}, {"frequency_cm-1": 514, "symmetry": "Bu (⊥ b)", "relative_intensity": 1, "raman_active": false, "kinetic_energy": "F 47%, V 40%", "motion": "stretches V–F"}, {"frequency_cm-1": 526, "symmetry": "Ag", "relative_intensity": null, "raman_active": true, "kinetic_energy": "F 82%, O 16%", "motion": "stretches V–F"}, {"frequency_cm-1": 527, "symmetry": "Bg", "relative_intensity": null, "raman_active": true, "kinetic_energy": "F 98%", "motion": "stretches V–F"}, {"frequency_cm-1": 532, "symmetry": "Au (∥ b)", "relative_intensity": 1, "raman_active": false, "kinetic_energy": "F 35%, V 35%, O 27%", "motion": "stretches V–F"}, {"frequency_cm-1": 711, "symmetry": "Bu (⊥ b)", "relative_intensity": 6, "raman_active": false, "kinetic_energy": "H 96%", "motion": "turns H₂O groups"}, {"frequency_cm-1": 716, "symmetry": "Bg", "relative_intensity": null, "raman_active": true, "kinetic_energy": "H 95%", "motion": "turns H₂O groups"}, {"frequency_cm-1": 756, "symmetry": "Ag", "relative_intensity": null, "raman_active": true, "kinetic_energy": "H 96%", "motion": "turns H₂O groups"}, {"frequency_cm-1": 763, "symmetry": "Au (∥ b)", "relative_intensity": 2, "raman_active": false, "kinetic_energy": "H 96%", "motion": "turns H₂O groups"}, {"frequency_cm-1": 836, "symmetry": "Au (∥ b)", "relative_intensity": 11, "raman_active": false, "kinetic_energy": "H 93%", "motion": "turns H₂O groups"}, {"frequency_cm-1": 853, "symmetry": "Bu (⊥ b)", "relative_intensity": 3, "raman_active": false, "kinetic_energy": "H 93%", "motion": "turns H₂O groups"}, {"frequency_cm-1": 861, "symmetry": "Ag", "relative_intensity": null, "raman_active": true, "kinetic_energy": "H 93%", "motion": "turns H₂O groups"}, {"frequency_cm-1": 885, "symmetry": "Bg", "relative_intensity": null, "raman_active": true, "kinetic_energy": "H 93%", "motion": "turns H₂O groups"}, {"frequency_cm-1": 905, "symmetry": "Ag", "relative_intensity": null, "raman_active": true, "kinetic_energy": "H 98%", "motion": "turns H₂O groups"}, {"frequency_cm-1": 905, "symmetry": "Bg", "relative_intensity": null, "raman_active": true, "kinetic_energy": "H 98%", "motion": "turns H₂O groups"}, {"frequency_cm-1": 931, "symmetry": "Au (∥ b)", "relative_intensity": 0, "raman_active": false, "kinetic_energy": "H 96%", "motion": "turns H₂O groups"}, {"frequency_cm-1": 937, "symmetry": "Bu (⊥ b)", "relative_intensity": 0, "raman_active": false, "kinetic_energy": "H 95%", "motion": "turns H₂O groups"}, {"frequency_cm-1": 1664, "symmetry": "Bu (⊥ b)", "relative_intensity": 6, "raman_active": false, "kinetic_energy": "H 94%", "motion": "bends H₂O groups"}, {"frequency_cm-1": 1670, "symmetry": "Bg", "relative_intensity": null, "raman_active": true, "kinetic_energy": "H 94%", "motion": "bends H₂O groups"}, {"frequency_cm-1": 1680, "symmetry": "Au (∥ b)", "relative_intensity": 0, "raman_active": false, "kinetic_energy": "H 94%", "motion": "bends H₂O groups"}, {"frequency_cm-1": 1684, "symmetry": "Ag", "relative_intensity": null, "raman_active": true, "kinetic_energy": "H 94%", "motion": "bends H₂O groups"}, {"frequency_cm-1": 3231, "symmetry": "Ag", "relative_intensity": null, "raman_active": true, "kinetic_energy": "H 94%", "motion": "stretches O–H"}, {"frequency_cm-1": 3234, "symmetry": "Bu (⊥ b)", "relative_intensity": 100, "raman_active": false, "kinetic_energy": "H 94%", "motion": "stretches O–H"}, {"frequency_cm-1": 3236, "symmetry": "Au (∥ b)", "relative_intensity": 21, "raman_active": false, "kinetic_energy": "H 93%", "motion": "stretches O–H"}, {"frequency_cm-1": 3245, "symmetry": "Bg", "relative_intensity": null, "raman_active": true, "kinetic_energy": "H 92%", "motion": "stretches O–H antisymmetrically"}, {"frequency_cm-1": 3259, "symmetry": "Ag", "relative_intensity": null, "raman_active": true, "kinetic_energy": "H 94%", "motion": "stretches O–H"}, {"frequency_cm-1": 3259, "symmetry": "Bu (⊥ b)", "relative_intensity": 82, "raman_active": false, "kinetic_energy": "H 94%", "motion": "stretches O–H"}, {"frequency_cm-1": 3269, "symmetry": "Au (∥ b)", "relative_intensity": 12, "raman_active": false, "kinetic_energy": "H 94%", "motion": "stretches O–H"}, {"frequency_cm-1": 3322, "symmetry": "Bg", "relative_intensity": null, "raman_active": true, "kinetic_energy": "H 96%", "motion": "stretches O–H symmetrically"}]}, "structure": {"cell": {"a": 11.961, "b": 6.289, "c": 9.123, "beta": 124.83}, "sites": [["Rb", "4e", 0, 0.2208, 0.25], ["V", "4c", 0.25, 0.25, 0], ["O", "8f", 0.1291, 0.3667, 0.7402], ["H", "8f", 0.0483, 0.2819, 0.6523], ["H", "8f", 0.177, 0.4063, 0.6846], ["F", "8f", 0.0905, 0.1613, 0.9846], ["F", "8f", 0.2388, 0.4733, 0.5787]], "relaxed_in": "r²SCAN+U (U = 1 eV on V)", "starting_structure": "a measured one from the Crystallography Open Database"}, "ground_state": {"method": "r²SCAN+U", "program": "dft", "energy_above_hull_meV_per_atom": 0, "magnetic_order": "ferromagnetic", "kind_of_order_is_decided_in_this_method": false}, "notes_on_the_results": {"notes": ["The second strongest line, at 3259 cm⁻¹, is 82% as strong as the strongest, so a small error could make them change places.", "The Born charges, as means over directions and each element's atoms, are 1.23 for Rb, 3.10 for V, −1.14 for O, 0.66 for H and −1.18 for F. A line's dipole needn't follow from the mean Born charges, since their principal values run from −1.42 to −0.70 for O, from 0.25 to 1.47 for H and from −1.99 to −0.69 for F.", "The remaining notes are on the crystal's structure and ground state.", "The magnetic order is undecided, since the lowest states are too close to rank with confidence."]}, "run_times": {"this_property": ["r²SCAN+U finite-difference Γ-point phonons with their ground state (24 atoms, 60 k-points, spin-polarised): 10 min on 16 vCPUs (AMD EPYC).", "r²SCAN+U single point with Berry-phase polarisation, 37 runs (24 atoms, 5×5×5 k-mesh, spin-polarised): 13 to 49 s each on 16 vCPUs (AMD EPYC), summing to 22 min.", "HSE06 single point (24 atoms, 18 k-points, spin-polarised): 2.1 min on 16 vCPUs (AMD EPYC).", "HSE06 DFPT permittivity and Born charges with their ground state (24 atoms, 18 k-points, further k-points of its own for the field's response, spin-polarised): 2.4 min on 32 vCPUs (AMD EPYC).", "Together these used 10 vCPU-hours."]}}